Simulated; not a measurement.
{"step": "AlH2* → AlH* + H*", "face": "γ-TiAl(110)", "about": "Part of a network of reactions for the thermal atomic layer deposition of TiAl on itself. The slab was cut from the crystal at rev-vdW-DF2's lattice (a = 2.808, c = 4.064 Å), and is 8.4 Å thick, with its lowest 57% of atoms held and Al outermost. Its indices are those of the usual four-atom cell, whose a is √2 times that one. In rev-vdW-DF2 it had the lowest surface energy, by only 1 to 3%, of 8 endings of 5 low-index faces that aren't polar, each in its smallest cell, at chemical potentials midway between those of the film's equilibria with its two neighbouring solids. In rev-vdW-DF2's tests of this slab with Cl, CO and an adatom, a finer k-mesh than the energies' moved an energy of adsorption by up to 0.02 eV (1.3%), a wider cell (where the site was the same) by 0.02 eV (1.4%), and more held layers by 0.09 eV (6.0%), where the percentages are of those energies' mean size. The film is taken to be this form of the crystal, though it may grow in another, or be amorphous. The clean slab has no moment in rev-vdW-DF2, but r²SCAN+rVV10 has a magnetic state that is 5 meV an atom lower, which isn't used.", "method": "Plane-wave PAW DFT in our DFT code. rev-vdW-DF2 made the structures and vibrations, from starts that learned potentials proposed, and r²SCAN+rVV10, optB88-vdW and RPBE are single points on those structures. optB88-vdW is close kin to rev-vdW-DF2, so their agreement shows little, and RPBE has no dispersion, so it binds large fragments too weakly. A star marks what is adsorbed. Each fragment is alone in its cell on a clean face, where a film that grows is crowded and rough. Energies are electronic, with no zero-point energy unless they say so. The slab is Al48Ti36, with its lowest 48 atoms held, in a cell of 1.37 nm² by 25 Å, with a dipole correction. Its k-mesh is 2×2 shifted for structures and 3×3 for energies, which are extrapolated from a Gaussian smearing of 0.2 eV. Each energy had a search for lower electronic states. rev-vdW-DF2's also tested for a magnet, and the other methods have spin only where it found one. Wavenumbers are with the slab held still, so by the reduced mass the stretch of a bond to one of its atoms is too low, by up to about half where that atom is much the lighter. Reactants and products are each at their lowest found, and apart, from runs that aren't among those timed here. Atoms count as bonded within 1.22 times the sum of their covalent radii plus 0.1 Å, and hollows of different stacking aren't told apart.", "search": "The learned potential PET-MAD began 18 scans and 40 guesses with the bonds half made, and refined the lowest, which it also tried at 24 other places. Another learned potential climbed from 32 copies of the lowest tops. DFT tried 2 of the lowest paths, and a lower one may exist. Moves between sites and conformers are taken to be faster than the step. One calculator jumped between all these structures, which is the likely cause of any warning on its trajectory's energy.", "known_errors": ["Against 15 barriers of small molecules on Ru, Rh, Ir and NiAl, derived from measurements (three are those of functionals that match molecular beams, one of them RPBE), the mean absolute error was 0.41 eV (46% of the mean size) in rev-vdW-DF2, 0.50 (55%) in r²SCAN+rVV10, 0.35 (39%) in optB88-vdW and 0.16 (18%) in RPBE. On average rev-vdW-DF2 put the 7 from the gas 0.56 eV (77%) too low, the 5 splittings on the surface 0.29 eV (31%) too low and the 3 recombinations 0.28 eV (22%) too high. In rev-vdW-DF2, 29 differences between them of over 0.2 eV (0.87 on average) were 58% off, and 86% had the right sign. So rev-vdW-DF2 missed our pass mark (0.2 eV and 25%, with differences under 50% off and 85% right in sign). RPBE met it. Trends between faces are barely tested. No measured case had a halogen, a precursor or a large ligand, or was on Mo or a silicide.", "In all 26 whole reactions that were checked against tabulated enthalpies (of metal halides, carbonyls and RuO₄), all four methods put the way from the gaseous precursor to the film too far uphill, by a mean 1.6 to 1.9 eV a molecule (47% to 57% of the mean size). Their spread doesn't show this error, and how it's shared among the steps is unknown.", "A random 162 steps were searched again on PET-MAD alone, about three times as hard and from another seed. In rev-vdW-DF2 its top was over 0.1 eV lower (about 14% of a typical barrier) in 24, and that much higher in 11. Only 10 of the lower ones were converged saddles that lead to the products, and those were at most 0.5 eV lower.", "As a test of the program alone, VASP made r²SCAN+rVV10 single points on the same structures for 1099 steps of smaller fragments without spin. Its barriers differed from our DFT code's by a mean 0.004 eV (0.6% of their mean size), and by at most 0.03."], "outcome": "In DFT a rough band between a minimum of the reactants and one of the products showed no saddle above both, so the top is the highest minimum on it.", "top_above_the_reactants_eV": {"rev-vdW-DF2": 0.02, "r²SCAN+rVV10": 0.05, "optB88-vdW": 0.06, "RPBE": 0.12, "range": "0.10 eV, of values near zero (0.04 eV without RPBE)"}, "reaction_energy_eV": {"rev-vdW-DF2": -0.57, "r²SCAN+rVV10": -0.61, "optB88-vdW": -0.52, "RPBE": -0.46, "range": "0.15 eV, 28% of their mean size (0.09 eV without RPBE)", "signs": "agree"}, "rates": {"about": "By transition-state theory, at kT/h over the highest in free energy of the top and the two sides, with no tunnelling, diffusion or count of equivalent paths. Where two fragments meet, a constant is per site, and is to be multiplied by both coverages. The adsorbate's atoms vibrate harmonically on a rigid slab, with imaginary modes and those under 50 cm⁻¹ raised to that, which understates the entropy of what is loosely bound.", "°C": [200, 300, 400], "forward": {"rev-vdW-DF2_zero_point_change_to_the_top_eV": -0.03, "rev-vdW-DF2_prefactor_over_the_top_at_300_°C_per_s": "2.3e+13", "log10_rate_constant_per_s": {"rev-vdW-DF2": [13.0, 13.1, 13.1], "r²SCAN+rVV10": [13.0, 13.1, 13.1], "optB88-vdW": [13.0, 13.1, 13.1], "RPBE": [12.3, 12.6, 12.8], "range": [0.7, 0.5, 0.3], "range_without_RPBE": [0.0, 0.0, 0.0]}}, "backward": {"rev-vdW-DF2_zero_point_change_to_the_top_eV": -0.03, "rev-vdW-DF2_prefactor_over_the_top_at_300_°C_per_s": "1.8e+13", "log10_rate_constant_per_s": {"rev-vdW-DF2": [6.7, 7.9, 8.7], "r²SCAN+rVV10": [6.3, 7.5, 8.4], "optB88-vdW": [7.3, 8.3, 9.1], "RPBE": [7.2, 8.3, 9.2], "range": [1.0, 0.8, 0.8], "range_without_RPBE": [1.0, 0.8, 0.7]}}}, "in_rev-vdW-DF2": {"apart": {"AlH2*": "Al to 4 Al and 1 Ti; H to 1 Al", "AlH*": "Al to 4 Al and 1 Ti", "H*": "H to 1 Al and 2 Ti"}, "along_the_path": {"before": {"eV_against_the_top_on_the_structures_mesh": 0.0, "parting_Al1–H3_Å": 1.84, "bonded": "Al to 2 Al and 2 Ti; H to 1 Ti"}, "top": {"eV_against_the_top_on_the_structures_mesh": 0.0, "parting_Al1–H3_Å": 1.84, "bonded": "Al to 2 Al and 2 Ti; H to 1 Ti"}, "after": {"eV_against_the_top_on_the_structures_mesh": -0.58, "parting_Al1–H3_Å": 4.36, "bonded": "Al to 4 Al and 1 Ti; H to 1 Al and 2 Ti"}}, "at_the_top": {"bonds_to_the_slab_Å": {"Al1–Al(s)": [2.62, 2.62], "Al1–Ti(s)": [2.69, 2.84], "H3–Ti(s)": [1.86]}, "own_bonds_Å": {"Al1–H2": 1.59, "Al1–H3": 1.84}, "bader_charge_e": "not given, as its basins were doubtful", "work_function_eV": {"clean": 4.29, "with_it": 4.39}, "d_band_centre_of_the_bonded_atoms_when_clean_eV": 1.13, "largest_move_of_a_slab_atom_Å": 0.29, "wavenumbers_cm-1": "95 200 245 266 378 439 805 1285 1850", "structure_Å": "Al1 0.00 0.00 1.21; H2 -0.01 -0.03 2.80; H3 -0.07 -1.76 0.65; Ti(s) 0.00 -1.30 -1.15; Ti(s) -0.01 1.45 -1.24; Al(s) -2.32 0.14 -0.01; Al(s) 2.31 0.13 -0.01"}}, "notes": ["Another path has a saddle in rev-vdW-DF2, at +0.25 eV from this top."], "run_times": ["a search for a fragment's poses with the learned potential PET-MAD (87 atoms): 150 s on 16 vCPUs (AMD EPYC).", "a search for a step's saddles with the learned potential PET-MAD (87 atoms): 789 s on 16 vCPUs (AMD EPYC).", "rev-vdW-DF2 search for a saddle and its ends in our DFT code, with the learned potential PET-MAD choosing the steps (87 atoms): 855 s on 16 vCPUs (AMD EPYC).", "rev-vdW-DF2 relaxation of a slab in our DFT code (84 atoms): 24 s on 16 vCPUs (AMD EPYC).", "rev-vdW-DF2 single point on a slab in our DFT code, with a search for lower electronic states, 3 runs (84 to 87 atoms): 22 to 260 s each on 16 vCPUs (AMD EPYC).", "r²SCAN+rVV10 single point on a slab in our DFT code, with a search for lower electronic states, 2 runs (84 to 87 atoms): 85 to 113 s each on 16 vCPUs (AMD EPYC).", "optB88-vdW single point on a slab in our DFT code, with a search for lower electronic states, 2 runs (84 to 87 atoms): 35 to 43 s each on 16 vCPUs (AMD EPYC).", "RPBE single point on a slab in our DFT code, with a search for lower electronic states, 2 runs (84 to 87 atoms): 26 to 32 s each on 16 vCPUs (AMD EPYC).", "searches for saddles and their ends with a learned potential, and not DFT (87 atoms): 29 s on one shared H100.", "rev-vdW-DF2 force constants of an adsorbate by finite differences in our DFT code (87 atoms): 142 s on 16 vCPUs (AMD EPYC)."]}